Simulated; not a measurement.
{"formula": "SrPdCd2", "space_group": "Cmcm", "property": "orbital make-up of the electronic states", "method": {"name": "r²SCAN, with Löwdin's projections of the states", "program": "our DFT code", "known_error": "In our tests on 61 crystals, our DFT code and VASP agreed within 0.05 eV on a centre and 1 point on a share nine times in ten, but another choice of orbitals often changes a share by 10 to 60% of itself, and typically moves a centre by 0.1 eV, or by 0.3 for an early metal's d and 0.7 for a metal's p."}, "notes": ["Our DFT code projects the states on free atoms' orbitals, made orthogonal by Löwdin's method, and our own script averages over energy, so counts and shares are approximate.", "A shell's centre is the mean energy of the middle 80% of its filled states, over all its element's atoms, and its marks are the means around their 10% and 90% points. Its count includes its share of the bonds, so a formally empty shell has one too.", "In our tests against measurement (in arXiv:1505.05245 and arXiv:2007.11150), r²SCAN put the d states of Zn and Cd 1.6 to 3.2 eV too high.", "Energies are from the Fermi level, and states are counted down to −12 eV, or −17 for Cd 4d. A shell may have gaps between its marks, so its centre is a mean and needn't be a level. Weight in a distant band can pull a mark far out, and the centre too.", "Densities of states are of both spins, and are converged to about 5%, except beside narrow peaks and in dips. Those at the Fermi level are averaged over about 0.1 eV, so beside a steep edge they take in its tail.", "The empty d shell of Sr is projected on for the shares, and not for the counts.", "The d shell of Sr is wide enough to take in part of the neighbours' states, so its weight at the Fermi level can be too high."], "caution": "Some of these results are doubtful; see the notes after them.", "values": {"filled_shells": {"Pd 4d": {"electrons_per_atom": 9.7, "centre_eV": -2.84, "lower_mark_eV": -3.7, "upper_mark_eV": -2.1}, "Cd 4d": {"electrons_per_atom": 10.0, "centre_eV": -9.02, "lower_mark_eV": -9.3, "upper_mark_eV": -8.7}}, "states_at_the_fermi_level_per_eV_per_atom": 0.55, "mean_states_per_eV_per_atom_in_ranges_from_the_fermi_level": {"−1.5 to 0 eV": 0.38, "−0.3 to 0 eV": 0.44, "0 to 0.3 eV": 0.51, "0 to 1.5 eV": 0.43}, "shares_at_the_fermi_level_percent": {"Sr 4d": 38, "Pd 4d": 7, "Cd 4d": 1, "the rest": 55}, "states_at_the_fermi_level_per_eV_per_atom_of_its_element": {"Sr 4d": 0.84, "Pd 4d": 0.15, "Cd 4d": 0.007}}, "structure": {"cell": {"a": 4.451, "b": 10.663, "c": 8.113}, "sites": [["Sr", "4c", 0, 0.062, 0.25], ["Pd", "4c", 0, 0.7776, 0.25], ["Cd", "8f", 0, 0.3499, 0.0562]], "relaxed_in": "r²SCAN", "starting_structure": "a calculated one from the Materials Project"}, "ground_state": {"method": "r²SCAN", "program": "our DFT code", "energy_above_hull_meV_per_atom": 0, "magnetic_order": "none"}, "notes_on_the_results": {"notes": ["Within 1.5 eV of the Fermi level the density of states, per eV and atom and averaged over about 0.1 eV, is highest (0.55) at the Fermi level. Within 1.5 eV of the Fermi level it is lowest (0.30) at −1.45 eV.", "The rest of the states lies in shells that aren't named, such as most elements' outer s, or in no orbital, as between the atoms. At the Fermi level it is so large that the named shells are a poor description. Most metals' empty p shells aren't projected on, so their neighbours' counts and shares take in part of that weight.", "The remaining notes are on the crystal's structure and ground state.", "Learned potentials relaxed some other structures of this formula and put them higher, and DFT didn't calculate them, so one may still be lower."]}, "run_times": {"this_property": ["Our DFT code, r²SCAN single point with density of states, 2 runs (8 atoms, 405 k-points, 2,048-point k-mesh for the density of states): 28 to 33 s each on 16 vCPUs (AMD EPYC).", "Of these, the runs added for the analysis of the shells (methods run: r²SCAN) used 8.8 vCPU-minutes.", "Of these, the runs added for the analysis of the Fermi level (methods run: r²SCAN) used 7.5 vCPU-minutes.", "A calculation may also rest on runs that weren't added for it."]}}